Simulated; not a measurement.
{"series": "A free film of a compound in the phase tetragonal (P4₂/nmc) with (001) faces, 6 layers of cations thick, at -1.5% biaxial strain, bare", "what_changes": "the compound", "about": "These values are gathered from the members' own records, and the series may have further members that aren't given here. A pair of members is compared in the methods that have both. The methods disagree on it if two put it in opposite orders, each by more than any stated margin, and it's otherwise too close to tell if one is within that margin. Signs are counted likewise. A percentage is null where the mean size is within the margin. Agreement between methods doesn't show that they're right.", "quantities": [{"quantity": "the mean surface energy of its two faces, in J/m²", "methods_and_checks": ["Single points, in VASP unless another code is named, on r²SCAN+rVV10 structures that the learned potential PET-MAD searched, at 0 K with static nuclei. One-shot HSE06 is HSE06's energy and levels on r²SCAN+rVV10's orbitals, without self-consistency. r²SCAN+rVV10's bare surface energies, as means over Wulff shapes, against 17 measured on oxides, nearly all by calorimetry on powders: 28% off on average (our mark is 25%), and 7 are too large in size; the changes between them are 79% off (mark 50%), and 37 of 49 go the right way. This missed our marks. The measurements disagree too: monoclinic ZrO2 has 3.45 J/m² by its heat of solution (Radha et al., 2009), and 1.93 by that of adsorbing water (Drazin and Castro, 2015). r²SCAN+rVV10's shifts of the outer atoms, against 18 from diffraction on TiO2, Al2O3, MgO and ZnO: 64% off on average (our mark is 40%), and 12 are too large in size; 16 of 18 have the right sign. This missed our marks. A search with twice the effort, from another seed, found a lower form, by over 0.02 J/m², in 0 of 40 bare films that keep their phase. The largest gain was 0.00 J/m², or 0% of their mean surface energy. The records give the forms so found, but a film with no such start may have missed as much."], "members": [{"member": "HfO2", "note": "A film that we count as having left this phase is 0.10 J/m² lower in r²SCAN+rVV10. Any faces with which it leaves its phase are passed over, so its faces needn't be those that it has at other thicknesses.", "r²SCAN+rVV10": 1.744, "r²SCAN": 1.446, "PBEsol": 1.408, "LDA": 1.734, "one-shot HSE06": 1.299, "HSE06": 1.295}, {"member": "ZrO2", "r²SCAN+rVV10": 1.628, "r²SCAN": 1.355, "PBEsol": 1.333, "LDA": 1.663, "one-shot HSE06": 1.246, "HSE06": 1.249}, {"member": "Hf0.5Zr0.5O2", "note": "A film that we count as having left this phase is 0.04 J/m² lower in r²SCAN+rVV10.", "r²SCAN+rVV10": 1.676, "r²SCAN": 1.391, "PBEsol": 1.365, "LDA": 1.694, "one-shot HSE06": 1.267, "HSE06": 1.267}], "agreement": {"margin": 0.02, "all methods": {"on_each_member's_sign": {"agree": 3, "disagree": 0}, "on_each_pair's_order": {"agree": 2, "disagree": 0, "too_close_to_tell": 1}}, "r²SCAN against r²SCAN+rVV10": {"on_each_member's_sign": {"agree": 3, "disagree": 0}, "on_each_pair's_order": {"agree": 3, "disagree": 0}, "mean_difference": -0.285, "mean_absolute_difference_as_percent_of_the_mean_size": 17.0, "mean_absolute_difference_in_changes_between_members_as_percent_of_their_mean_size": 21.6}, "PBEsol against r²SCAN+rVV10": {"on_each_member's_sign": {"agree": 3, "disagree": 0}, "on_each_pair's_order": {"agree": 3, "disagree": 0}, "mean_difference": -0.314, "mean_absolute_difference_as_percent_of_the_mean_size": 18.7, "mean_absolute_difference_in_changes_between_members_as_percent_of_their_mean_size": 35.3}, "LDA against r²SCAN+rVV10": {"on_each_member's_sign": {"agree": 3, "disagree": 0}, "on_each_pair's_order": {"agree": 3, "disagree": 0}, "mean_difference": 0.0143, "mean_absolute_difference_as_percent_of_the_mean_size": 1.2, "mean_absolute_difference_in_changes_between_members_as_percent_of_their_mean_size": 38.8}, "one-shot HSE06 against r²SCAN+rVV10": {"on_each_member's_sign": {"agree": 3, "disagree": 0}, "on_each_pair's_order": {"agree": 3, "disagree": 0}, "mean_difference": -0.412, "mean_absolute_difference_as_percent_of_the_mean_size": 24.5, "mean_absolute_difference_in_changes_between_members_as_percent_of_their_mean_size": 54.3}, "HSE06 against r²SCAN+rVV10": {"on_each_member's_sign": {"agree": 3, "disagree": 0}, "on_each_pair's_order": {"agree": 2, "disagree": 0, "too_close_to_tell": 1}, "mean_difference": -0.412, "mean_absolute_difference_as_percent_of_the_mean_size": 24.5, "mean_absolute_difference_in_changes_between_members_as_percent_of_their_mean_size": 60.3}}}, {"quantity": "the film's energy over the compound's usual crystal, in meV per cation", "methods_and_checks": ["Single points, in VASP unless another code is named, on r²SCAN+rVV10 structures that the learned potential PET-MAD searched, at 0 K with static nuclei. One-shot HSE06 is HSE06's energy and levels on r²SCAN+rVV10's orbitals, without self-consistency. r²SCAN+rVV10's bare surface energies, as means over Wulff shapes, against 17 measured on oxides, nearly all by calorimetry on powders: 28% off on average (our mark is 25%), and 7 are too large in size; the changes between them are 79% off (mark 50%), and 37 of 49 go the right way. This missed our marks. The measurements disagree too: monoclinic ZrO2 has 3.45 J/m² by its heat of solution (Radha et al., 2009), and 1.93 by that of adsorbing water (Drazin and Castro, 2015). r²SCAN+rVV10's shifts of the outer atoms, against 18 from diffraction on TiO2, Al2O3, MgO and ZnO: 64% off on average (our mark is 40%), and 12 are too large in size; 16 of 18 have the right sign. This missed our marks. A search with twice the effort, from another seed, found a lower form, by over 0.02 J/m², in 0 of 40 bare films that keep their phase. The largest gain was 0.00 J/m², or 0% of their mean surface energy. The records give the forms so found, but a film with no such start may have missed as much."], "members": [{"member": "HfO2", "note": "A film that we count as having left this phase is 0.10 J/m² lower in r²SCAN+rVV10. Any faces with which it leaves its phase are passed over, so its faces needn't be those that it has at other thicknesses.", "r²SCAN+rVV10": 605.5, "r²SCAN": 556.6, "PBEsol": 525.2, "LDA": 560.7, "one-shot HSE06": 519.4, "HSE06": 517.1}, {"member": "ZrO2", "r²SCAN+rVV10": 514.0, "r²SCAN": 468.4, "PBEsol": 443.9, "LDA": 481.4, "one-shot HSE06": 442.2, "HSE06": 442.2}, {"member": "Hf0.5Zr0.5O2", "note": "A film that we count as having left this phase is 0.04 J/m² lower in r²SCAN+rVV10.", "r²SCAN+rVV10": 557.5, "r²SCAN": 510.2, "PBEsol": 483.0, "LDA": 519.6, "one-shot HSE06": 478.8, "HSE06": 477.6}], "agreement": {"margin": 3.0, "all methods": {"on_each_member's_sign": {"agree": 3, "disagree": 0}, "on_each_pair's_order": {"agree": 3, "disagree": 0}}, "r²SCAN against r²SCAN+rVV10": {"on_each_member's_sign": {"agree": 3, "disagree": 0}, "on_each_pair's_order": {"agree": 3, "disagree": 0}, "mean_difference": -47.3, "mean_absolute_difference_as_percent_of_the_mean_size": 8.5, "mean_absolute_difference_in_changes_between_members_as_percent_of_their_mean_size": 3.6}, "PBEsol against r²SCAN+rVV10": {"on_each_member's_sign": {"agree": 3, "disagree": 0}, "on_each_pair's_order": {"agree": 3, "disagree": 0}, "mean_difference": -75.0, "mean_absolute_difference_as_percent_of_the_mean_size": 13.4, "mean_absolute_difference_in_changes_between_members_as_percent_of_their_mean_size": 11.1}, "LDA against r²SCAN+rVV10": {"on_each_member's_sign": {"agree": 3, "disagree": 0}, "on_each_pair's_order": {"agree": 3, "disagree": 0}, "mean_difference": -38.4, "mean_absolute_difference_as_percent_of_the_mean_size": 6.9, "mean_absolute_difference_in_changes_between_members_as_percent_of_their_mean_size": 13.3}, "one-shot HSE06 against r²SCAN+rVV10": {"on_each_member's_sign": {"agree": 3, "disagree": 0}, "on_each_pair's_order": {"agree": 3, "disagree": 0}, "mean_difference": -78.9, "mean_absolute_difference_as_percent_of_the_mean_size": 14.1, "mean_absolute_difference_in_changes_between_members_as_percent_of_their_mean_size": 15.6}, "HSE06 against r²SCAN+rVV10": {"on_each_member's_sign": {"agree": 3, "disagree": 0}, "on_each_pair's_order": {"agree": 3, "disagree": 0}, "mean_difference": -80.0, "mean_absolute_difference_as_percent_of_the_mean_size": 14.3, "mean_absolute_difference_in_changes_between_members_as_percent_of_their_mean_size": 18.1}}}, {"quantity": "the film's gap, in eV", "methods_and_checks": ["Single points, in VASP unless another code is named, on r²SCAN+rVV10 structures that the learned potential PET-MAD searched, at 0 K with static nuclei. One-shot HSE06 is HSE06's energy and levels on r²SCAN+rVV10's orbitals, without self-consistency. The crystals' ionisation energies in HSE06, one-shot or self-consistent, against 9 from photoemission on oxides and GaN: 7% off on average (our mark is 10%), and 3 are too large in size; the changes between them are 71% off (mark 50%), and 24 of 27 go the right way. This missed our marks. A search with twice the effort, from another seed, found a lower form, by over 0.02 J/m², in 0 of 40 bare films that keep their phase. The largest gain was 0.00 J/m², or 0% of their mean surface energy. The records give the forms so found, but a film with no such start may have missed as much. One-shot gaps are wider than self-consistent ones by 10% in TiO2, 32% in CeO2, and within 5% of them in our other compounds that had both."], "members": [{"member": "HfO2", "note": "A film that we count as having left this phase is 0.10 J/m² lower in r²SCAN+rVV10. Any faces with which it leaves its phase are passed over, so its faces needn't be those that it has at other thicknesses.", "r²SCAN+rVV10": 4.35, "one-shot HSE06": 5.62, "HSE06": 5.5}, {"member": "ZrO2", "r²SCAN+rVV10": 4.07, "one-shot HSE06": 5.29, "HSE06": 5.18}, {"member": "Hf0.5Zr0.5O2", "note": "A film that we count as having left this phase is 0.04 J/m² lower in r²SCAN+rVV10.", "r²SCAN+rVV10": 4.21, "one-shot HSE06": 5.45, "HSE06": 5.34}], "agreement": {"margin": 0.05, "all methods": {"on_each_member's_sign": {"agree": 3, "disagree": 0}, "on_each_pair's_order": {"agree": 3, "disagree": 0}}, "one-shot HSE06 against r²SCAN+rVV10": {"on_each_member's_sign": {"agree": 3, "disagree": 0}, "on_each_pair's_order": {"agree": 3, "disagree": 0}, "mean_difference": 1.24, "mean_absolute_difference_as_percent_of_the_mean_size": 29.5, "mean_absolute_difference_in_changes_between_members_as_percent_of_their_mean_size": 17.9}, "HSE06 against r²SCAN+rVV10": {"on_each_member's_sign": {"agree": 3, "disagree": 0}, "on_each_pair's_order": {"agree": 3, "disagree": 0}, "mean_difference": 1.13, "mean_absolute_difference_as_percent_of_the_mean_size": 26.8, "mean_absolute_difference_in_changes_between_members_as_percent_of_their_mean_size": 14.3}}}, {"quantity": "the crystal's ionisation energy through the film's faces, as their mean, in eV", "methods_and_checks": ["Single points, in VASP unless another code is named, on r²SCAN+rVV10 structures that the learned potential PET-MAD searched, at 0 K with static nuclei. One-shot HSE06 is HSE06's energy and levels on r²SCAN+rVV10's orbitals, without self-consistency. The crystals' ionisation energies in HSE06, one-shot or self-consistent, against 9 from photoemission on oxides and GaN: 7% off on average (our mark is 10%), and 3 are too large in size; the changes between them are 71% off (mark 50%), and 24 of 27 go the right way. This missed our marks. A search with twice the effort, from another seed, found a lower form, by over 0.02 J/m², in 0 of 40 bare films that keep their phase. The largest gain was 0.00 J/m², or 0% of their mean surface energy. The records give the forms so found, but a film with no such start may have missed as much. One-shot gaps are wider than self-consistent ones by 10% in TiO2, 32% in CeO2, and within 5% of them in our other compounds that had both."], "members": [{"member": "HfO2", "note": "A film that we count as having left this phase is 0.10 J/m² lower in r²SCAN+rVV10. Any faces with which it leaves its phase are passed over, so its faces needn't be those that it has at other thicknesses.", "r²SCAN+rVV10": 8.3, "one-shot HSE06": 9.02, "HSE06": 9.05}, {"member": "ZrO2", "r²SCAN+rVV10": 8.15, "one-shot HSE06": 8.86, "HSE06": 8.88}, {"member": "Hf0.5Zr0.5O2", "note": "A film that we count as having left this phase is 0.04 J/m² lower in r²SCAN+rVV10.", "r²SCAN+rVV10": 8.22, "one-shot HSE06": 8.94, "HSE06": 8.96}], "agreement": {"margin": 0.05, "all methods": {"on_each_member's_sign": {"agree": 3, "disagree": 0}, "on_each_pair's_order": {"agree": 3, "disagree": 0}}, "one-shot HSE06 against r²SCAN+rVV10": {"on_each_member's_sign": {"agree": 3, "disagree": 0}, "on_each_pair's_order": {"agree": 3, "disagree": 0}, "mean_difference": 0.717, "mean_absolute_difference_as_percent_of_the_mean_size": 8.7, "mean_absolute_difference_in_changes_between_members_as_percent_of_their_mean_size": 6.7}, "HSE06 against r²SCAN+rVV10": {"on_each_member's_sign": {"agree": 3, "disagree": 0}, "on_each_pair's_order": {"agree": 3, "disagree": 0}, "mean_difference": 0.74, "mean_absolute_difference_as_percent_of_the_mean_size": 9.0, "mean_absolute_difference_in_changes_between_members_as_percent_of_their_mean_size": 13.3}}}, {"quantity": "the mean surface stress, in N/m", "methods_and_checks": ["Single points, in VASP unless another code is named, on r²SCAN+rVV10 structures that the learned potential PET-MAD searched, at 0 K with static nuclei. One-shot HSE06 is HSE06's energy and levels on r²SCAN+rVV10's orbitals, without self-consistency. It hasn't been checked against measurements. A search with twice the effort, from another seed, found a lower form, by over 0.02 J/m², in 0 of 40 bare films that keep their phase. The largest gain was 0.00 J/m², or 0% of their mean surface energy. The records give the forms so found, but a film with no such start may have missed as much."], "members": [{"member": "HfO2", "note": "A film that we count as having left this phase is 0.10 J/m² lower in r²SCAN+rVV10. Any faces with which it leaves its phase are passed over, so its faces needn't be those that it has at other thicknesses.", "r²SCAN+rVV10": 3.26}, {"member": "ZrO2", "r²SCAN+rVV10": 2.79}, {"member": "Hf0.5Zr0.5O2", "note": "A film that we count as having left this phase is 0.04 J/m² lower in r²SCAN+rVV10.", "r²SCAN+rVV10": 3.0}]}]}